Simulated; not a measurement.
{"film": "amorphous InGaZnO₄ of low density (5.24 g/cm³)", "defect": "one added H", "method": "Plane-wave PAW DFT in VASP 6.6.1, with the potentials In_d, Ga_d_GW, Zn, O and H, at 450 eV, in a periodic amorphous cell of about 72 metal atoms, made self-consistent at the one k-point (¼, ¼, ¼). Each run begins with a rough one in PBEsol, which in a charged cell gives a BRMIX warning, as it starts from neutral atoms. Every run is a single point at a structure that r²SCAN relaxed in our DFT code, in a cell that a learned potential had quenched. A defect's structure is a minimum from a search about one site. It needn't be the lowest there, nor its charge the stable one. The cell has one defect for about 100 O, and a uniform background cancels any charge. Its O are matched to the perfect film's by the least movement, which also names any vacant site, and a distance from the defect is from the nearest of that site and its H. r²SCAN and LAK are meta-GGAs, and HSE06 is a screened hybrid. A shift is a core electron's binding energy, as XPS sees it, less its element's mean in the perfect cell. An initial-state shift has no hole, and is that of the depth of r²SCAN's 1s level, for the metals too. A shift with the hole comes from the cost in total energy of taking an electron from one atom's O 1s, In 3d, Ga 2p or Zn 2p shell and out of the cell, while the valence electrons relax, without spin, and the atoms and the other core electrons are held. That cost less the 1s level's depth is set against its mean over eight O, or two atoms of that metal, drawn at random from the perfect cell, and the difference is added to the initial-state shift. A defect's cell is aligned with the perfect one on the levels of the half of the atoms that lie furthest from the defect. The atoms described are any hydroxyl's O, the nearest metal to any H on metal and, where electrons are trapped, the nearby metal or pair of metals whose spheres gain most s electrons in r²SCAN. Beside an H, those must also match the metals that hold the electrons in our DFT code. If that leaves no O or no metal, the most changed one is added, which is that within 4 Å whose 1s level the defect moves most, up or down. In, Ga and Zn count as bonded to O within 2.65, 2.35 and 2.5 Å, and to H within 2.45, 2.2 and 2.25, and H to O within 1.3.", "film's_making": "The film is modelled by 8 cubic, periodic and stoichiometric cells of 168 atoms, with no surface and no hydrogen of their own. A learned potential cooled each from a melt, at 10 K/ps from 1,900 to 700 K, in a swollen box that it then released, which left it less dense, with wider voids. r²SCAN relaxed the cells to zero pressure, though a cube keeps a shear stress of about 1 GPa, and aged them: it put a vacancy (neutral, and +2) or a proton at each O, or a hydride beside each metal atom, relaxed, undid that and relaxed again, and kept any form that was over 0.04 eV lower with no O–O or metal–metal bond. A wider search can still find lower ones. A sputtered or ALD film isn't made so, and its structure may differ.", "known_errors": "An initial-state shift can have the wrong sign beside a defect: in our first 450 or so defects, r²SCAN's hole added 0.4 to 1.0 eV at a hydroxyl, and took 0.3 to 1.0 eV from a metal with trapped electrons, 0.2 ± 0.1 from a hydride's metal and 0.1 ± 0.2 from an O beside a vacancy. Beside a charged defect that was alone, with no free carriers, the shifts would be roughly 0.2 eV higher for each positive charge and lower for each negative one, which can be 100% of them, and that isn't added. The few drawn atoms leave the zero of the shifts with a hole unsure by about 0.04 eV, or 8% of a shift of 0.5 eV. In five defects' cells, a cutoff of 600 eV or four k-points moved r²SCAN's shifts by at most 0.01 eV, or 2% of their mean size. Between gases, such shifts were within about 5% of those of PySCF with all electrons, though each metal had only two or three gases. No larger cell was tried, and no second code has repeated a film.", "lab_check": "Against hydroxyls' measured O 1s shifts in eight crystalline hydroxides and oxyhydroxides, r²SCAN's were 14% (0.16 eV) off on average, mostly too small, which passes our bar of 25%. LAK's and HSE06's were 12% off. In amorphous InGaZnO₄, ZnGa₂O₄ and ZnAl₂O₄, seven separations of O 1s from a metal's line, less the same in that metal's own oxide, were 92% (0.23 eV) off in r²SCAN, which misses that bar, though the sources themselves scatter by 0.1 to 0.3 eV. The shifts of metal–metal bonds in GaSe and InSe had the right sign and were 33% too small, but are too few for a test. No shift at a vacancy or a hydride was checked.", "series": "XPS shifts: added H atoms in amorphous InGaZnO₄ of low density (5.24 g/cm³)", "cell": {"name": "cell 6, site 159", "atoms_with_no_defect": "In24 Ga24 Zn24 O96", "side_Å": 13.49, "film's_density_g/cm³": 5.24}, "charge": "+1", "hydrogen_is": "a hydroxyl", "atoms_within_4_Å_of_the_defect_or_described_below,_by_their_numbers_in_this_cell,_xyz_in_Å": "H 168: 0.00 0.00 0.00; O 119: 0.51 -0.06 -0.83; O 159: 0.86 -0.80 1.82; In 9: 2.04 -1.35 0.01; In 7: 0.74 1.95 -1.61; O 154: -1.50 -2.14 0.77; O 160: 0.21 2.65 0.76; Ga 34: -1.40 -0.39 -2.49; O 74: -2.72 -0.27 -1.21; Ga 46: -0.43 -2.01 2.25; O 132: -1.08 1.49 -2.47; Zn 60: -0.72 -3.07 -0.75; O 115: 3.16 0.37 0.92; O 163: -2.74 1.61 0.95; O 108: -0.63 -2.08 -2.53; Ga 28: -3.07 -1.31 0.28; Ga 43: -1.42 2.65 1.58; In 5: 2.21 2.27 1.32; O 124: 1.13 -3.25 -0.19; Zn 51: -3.11 1.70 -1.02; O 161: 2.47 2.89 -0.74; O 164: 2.29 1.24 -2.93", "atoms": [{"line": "O 1s of atom 119", "is": "a hydroxyl's O", "neighbours_(and_how_many_O_each_metal_has)": "In at 2.17 Å (6 O), In at 2.17 Å (6 O); H at 0.973 Å", "from_the_defect_Å": 0.97, "in_the_perfect_film": "Ga at 1.95 Å (5 O), In at 2.07 Å (5 O), In at 2.07 Å (6 O)", "moved_from_there_Å": 0.45, "initial-state_shift_in_r²SCAN_eV": 0.88, "of_which_the_change_from_the_perfect_film_eV": 1.29, "shift_with_the_hole_eV": {"r²SCAN": 1.44, "LAK": 1.58, "HSE06": 1.46}}, {"line": "Ga 2p of atom 34", "is": "the most changed metal within 4 Å", "neighbours": "O at 1.84, 1.85, 1.90 and 1.91 Å; nearest metal Zn at 3.07 Å", "from_the_defect_Å": 2.88, "in_the_perfect_film": "O at 1.87, 1.89, 1.95, 1.97 and 2.05 Å; nearest metal Zn at 3.05 Å", "moved_from_there_Å": 0.31, "initial-state_shift_in_r²SCAN_eV": 0.07, "of_which_the_change_from_the_perfect_film_eV": 0.44, "shift_with_the_hole_eV": {"r²SCAN": 0.07, "LAK": 0.09, "HSE06": 0.09}}], "other_atoms_within_4_Å": {"columns": "the atom (and its neighbours), its distance from the defect in Å, its initial-state shift in r²SCAN, and the change in that from the perfect film, in eV", "rows": ["O 159 (In2Ga) 2.17 -0.39 0.11", "In 9 (6 O, was 5 O) 2.45 0.09 0.18", "In 7 (6 O) 2.63 0.22 0.19", "O 154 (Ga2Zn) 2.72 0.07 0.13", "O 160 (In2GaZn) 2.76 0.63 0.11", "O 74 (Ga2Zn) 2.99 -0.20 0.34", "Ga 46 (4 O) 3.05 -0.07 0.11", "O 132 (In2Ga, was In2GaZn) 3.08 0.03 0.28", "Zn 60 (4 O) 3.24 0.07 0.07", "O 115 (In3Ga) 3.31 0.20 0.08", "O 163 (InGaZn, was InGaZn2) 3.31 -0.25 -0.10", "O 108 (Ga2Zn) 3.34 0.04 0.46", "Ga 28 (4 O) 3.35 -0.48 0.15", "Ga 43 (4 O) 3.40 0.41 -0.03", "In 5 (5 O) 3.43 0.35 0.07", "O 124 (InGaZn) 3.45 0.01 0.14", "Zn 51 (4 O, was 5 O) 3.69 -0.48 0.12", "O 161 (In2GaZn) 3.88 0.25 0.08", "O 164 (In2Zn2) 3.92 -0.02 0.22"]}, "initial-state_shifts_in_r²SCAN_of_the_cell's_95_O_other_than_a_hydroxyl's": {"mean_change_from_the_perfect_film_of_the_11_within_4_Å_eV": 0.17, "greatest_eV": {"here": 1.02, "at_the_same_sites_in_the_perfect_film": 1.04}, "number_over_+0.8_eV": {"here": 4, "at_the_same_sites_in_the_perfect_film": 4}}, "rough_addition_to_the_shifts_beside_the_defect_if_it_were_alone,_with_no_background_or_free_carriers,_as_a_point_charge_in_the_film's_calculated_static_permittivity_eV": 0.25, "mean_seconds_for_one_hole_on_16_vCPUs,_with_the_last_two_starting_from_r²SCAN's_orbitals": {"the start in PBEsol": 384, "r²SCAN": 704, "LAK": 778, "HSE06": 3138}, "run_times": ["r²SCAN ground state, with core levels and field gradients, in VASP, 2 runs (168 to 169 atoms): 827 to 866 s each on 16 vCPUs (AMD EPYC).", "single points with a core hole in r²SCAN, then LAK, then HSE06, in VASP, 2 runs (169 atoms): 4,949 to 5,063 s each on 16 vCPUs (Intel Xeon).", "LAK ground state, with core levels and field gradients, in VASP (169 atoms): 773 s on 16 vCPUs (Intel Xeon).", "HSE06 ground state, with core levels and field gradients, in VASP (169 atoms): 3,049 s on 16 vCPUs (AMD EPYC)."]}